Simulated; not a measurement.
{"formula": "AgCuPO4", "space_group": "I-4", "property": "magnetic ordering temperature, exchange couplings and magnons", "method": {"name": "r²SCAN+U (U = 3 eV on Cu) fit to collinear orders' energies, with a classical Monte Carlo", "program": "The DFT code and UppASD 6.0.2", "known_error": "Our tests had too few crystals with such spins to give its error."}, "notes": ["The couplings are from the energies of collinear orders, with the relaxed crystal held. 20 runs were made, in cells of up to 28 atoms. The k-meshes have 24 to 60 points.", "Without a U, this fit gave KCuF₃ five times its measured temperature, so with spins on Cu its temperatures may be far too high.", "The Curie–Weiss temperature is much rougher than an ordering temperature, and can have the wrong sign where couplings compete.", "A coupling's neighbours are the number of such pairs that an atom of its first site has, on average.", "With the same couplings, quantum spins S would have mean-field and Curie–Weiss temperatures (S + 1)/S times as large as these classical ones.", "With a U the couplings and magnons may still be too strong. Classical spins order too low, which can hide that in the temperature.", "The remaining notes are on the crystal's structure and ground state.", "In our tests on ten oxides and oxychlorides of divalent Cu, the gap in r²SCAN with a U missed measured ones by 0.4 eV on average, and was from 1.0 too narrow to 0.4 too wide.", "r²SCAN+U can choose the wrong magnetic order, or give one to a crystal that really has none.", "Where Cu is beyond divalent, the gap and the moments can be false: r²SCAN with a U gave both to LaCuO₃, whose films are paramagnetic metals (Wang et al., arXiv:2504.07369, 2025)."], "caution": "Some of these results are doubtful; see the notes after them.", "structure": {"cell": {"a": 5.514, "c": 5.956}, "sites": [["Ag", "2a", 0, 0, 0], ["Cu", "2b", 0, 0, 0.5], ["P", "2c", 0, 0.5, 0.25], ["O", "8g", 0.131, 0.3085, 0.3958]], "relaxed_in": "r²SCAN+U (U = 3 eV on Cu)", "starting_structure": "a calculated one from the Alexandria database"}, "values": {"neel_temperature_K": 3.2, "mean_field_temperature_K": 4.9, "curie_weiss_temperature_K": -0.81, "model_keeps_the_order": true, "magnon_bandwidth_meV": 3.0, "fastest_magnon_speed_km_per_s": 1.7, "mean_spins_with_what_they_induce_μB": {"Cu": 1.0}, "chief_couplings": [{"pair": "Cu–Cu", "distance_Å": 4.91, "neighbours": 8, "spins": "half opposed", "J_meV": 0.13}, {"pair": "Cu–Cu", "distance_Å": 5.51, "neighbours": 4, "spins": "opposed", "J_meV": -0.29}, {"pair": "Cu–Cu", "distance_Å": 5.96, "neighbours": 2, "spins": "opposed", "J_meV": -0.07}]}, "ground_state": {"method": "r²SCAN+U", "program": "dft", "energy_above_hull_meV_per_atom": 36, "magnetic_order": "antiferromagnetic"}, "notes_on_the_results": {"notes": ["They are fitted to E = −Σ J e·e over pairs of unit vectors, so a positive J favours parallel spins. There are 7 couplings, out to 9.2 Å, which take in those of longer bonds. Of the couplings, 4 are too small to tell from none, and taken as none. The fit misses the energies by 0.05 meV per spin, where those energies span 1.9 meV per spin. So large a misfit could hide weak couplings that matter, so the results are rough.", "All of one atom's couplings add up to: Cu +1.28 meV. In such a sum each counts as positive where it favours this order. In the model, parallel spins lie 0.74 meV per spin above this order, with the structure held.", "In the model this order is stable against every small turn, so no spiral, canting or other order lies lower.", "The magnons are from linear spin-wave theory without anisotropy. The lowest branch's long waves travel at up to 1.1 km/s. Another branch, with little or no gap, reaches 1.7 km/s, by the same theory in our own scripts. The second is taken as the magnons' speed.", "The remaining notes are on the crystal's structure and ground state.", "Another structure of this formula, a measured one (COD 4332531) in space group P2_1/c, lies 31 meV per atom below the crystal."]}, "run_times": {"this_property": ["r²SCAN+U single point, 16 runs (spin-polarised): from 17 s (14 atoms, 48 k-points) to 54 s (28 atoms, 24 k-points) on 4 vCPUs (AMD EPYC), summing to 10 min.", "r²SCAN+U single point, 4 runs (28 atoms, 32 k-points, spin-polarised): 18 to 27 s each on 16 vCPUs (AMD EPYC), summing to 95 s.", "UppASD, classical Heisenberg Monte Carlo temperature scan with the model's ground state and spin waves (4 spins and 28 couplings per cell, supercells of some thousands of spins): 13 s on 16 vCPUs (Intel Xeon).", "Together these used 71 vCPU-minutes."]}}